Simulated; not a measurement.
{"formula": "RbNa2NbO4", "space_group": "I-42m", "property": "relaxed structure and formation energy", "method": {"name": "r²SCAN", "program": "dft", "known_error": "On oxides and halides in our tests, it missed measured formation enthalpies by 0.07 eV per atom and volumes by 1% on average. Its competing phases and elements may have used any of our builds. Put on one zero, their energies agreed within 0.13 meV per atom in nine of ten, but about one magnetic run in fifty ended in another state."}, "notes": ["A learned potential took the relaxation's first steps, and DFT finished it. No distortion of lower symmetry was looked for, except any that an order of spins or orbitals brings, so the crystal may be unstable against one.", "The hull is built from a list of measured and predicted phases of these elements, in the same method. Most of those were relaxed by a learned potential and then loosely by DFT, which in a few left the potential's cell as it was.", "In our tests the cohesive energies of 22 transition metals missed by 0.4 eV per atom on average, and a compound carries its elements' errors in proportion.", "The formation energy is relative to bcc Rb, bcc Na, bcc Nb and O₂ molecules.", "Our list of phases has no other structure of this formula, so none was compared.", "In a wide-gap oxide of Ti, V, Nb, Ta, Mo or W, the gap in r²SCAN is typically 0 to 15% below the measured edge of absorption, by our tests."], "values": {"formation_energy_eV_per_atom": -2.392, "energy_above_hull_meV_per_atom": 20, "cohesive_energy_eV_per_atom": 4.98, "band_gap_eV": 4.77, "gap_is_direct": false, "least_direct_gap_eV": 4.89, "density_g_per_cm3": 3.57, "volume_Å3_per_atom": 16.75, "magnetic_order": "none", "dimensions_of_bonding": 3, "is_polar": false, "nearest_neighbours_Å": {"Nb–O": 1.86, "Na–O": 2.33, "Rb–O": 2.87}, "neighbours": {"Rb": "8 O (4 at 2.87 and 4 at 3.14 Å) [distorted RbO₈ triangular dodecahedron]", "Na": "4 O at 2.33 Å [NaO₄, with angles of 98 and 138°]", "Nb": "4 O at 1.86 Å [NbO₄ tetrahedron]", "O": "1 Nb at 1.86 Å, 2 Na at 2.33 Å and 2 Rb at 2.87 and 3.14 Å"}, "shortest_distances_of_other_pairs_Å": {"Rb–Na": 3.52, "Na–Nb": 3.52, "Rb–Nb": 3.82, "Na–Na": 3.82}, "lowest_mixture_of_other_formulas": [{"formula": "Na3NbO4", "space_group": "C2/m", "share_of_atoms": 0.667, "formation_energy_eV_per_atom": -2.438, "structure_is_from": "the Materials Project"}, {"formula": "Rb3NbO4", "space_group": "Pnma", "share_of_atoms": 0.333, "formation_energy_eV_per_atom": -2.359, "structure_is_from": "Alexandria"}], "energy_above_that_mixture_meV_per_atom": 20}, "structure": {"cell": {"a": 5.923, "c": 7.642}, "sites": [["Rb", "2a", 0, 0, 0], ["Na", "4d", 0, 0.5, 0.25], ["Nb", "2b", 0, 0, 0.5], ["O", "8i", 0.1814, 0.1814, 0.3603]], "relaxed_in": "r²SCAN", "before_relaxation": {"source": "a calculated one from the Alexandria database", "space_group": "I-42m", "cell": {"a": 5.98, "c": 7.927}, "sites": [["Rb", "2a", 0, 0, 0], ["Na", "4d", 0, 0.5, 0.25], ["Nb", "2b", 0, 0, 0.5], ["O", "8i", 0.1825, 0.1825, 0.3634]]}}, "notes_on_the_results": {"notes": ["Through its 4 O, Na shares corners with 4 Na (Na–O–Na 128°) and 4 Nb. Through its 4 O, Nb shares corners with 8 Na. That count leaves out Rb.", "The relaxed crystal is itself among the listed phases, one from Alexandria.", "No moments survive from a start with parallel spins.", "The band gap is indirect, from the zone-boundary point k = (0.5, 0.5, 0) to Γ. The least direct gap lies at Γ. Here k is in the reciprocal axes of the conventional cell."]}, "run_times": {"relaxation_and_ground_state": ["The learned potential PET-MAD, first guess at the structure, which DFT may not use (8 atoms): 10 s on 4 vCPUs (AMD EPYC).", "r²SCAN single point, 2 runs (8 atoms): 5 s (75 k-points, spin-polarised) and 8 s (7×7×7 k-mesh) on 4 vCPUs.", "r²SCAN relaxation (8 atoms, 75 k-points, 6 steps): 9 s on 4 vCPUs (Intel Xeon 6975P-C).", "r²SCAN single point with band energies, 2 runs (8 atoms, 75 k-points): 7 s (bands at 20 k-points) and 12 s (bands at 57 k-points) on 4 vCPUs (Intel Xeon).", "Together these used 3.4 vCPU-minutes."]}}